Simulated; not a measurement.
{"formula": "Ti6Co16Si7", "space_group": "Fm-3m", "property": "shifts of the vibrations at Γ with pressure", "method": {"name": "harmonic modes at Γ, from force constants by displacements in r²SCAN, in cells with 2% less and more volume, with the shape and atoms relaxed, in the same magnetic order", "program": "The DFT code, with our own scripts for the modes and their slopes", "known_error": "In our only test on a metal, Sb, the slope was nearly twice the measured one, while in 14 insulators without moments, half of 62 measured slopes, all under 10 cm⁻¹ per GPa, were met within 0.4."}, "notes": ["A Grüneisen parameter is −d ln ν/d ln V, and a slope is that times the frequency over the bulk modulus, both at zero pressure and 0 K.", "In our tests, two codes' Grüneisen parameters differed by up to 0.15 for lines above 170 cm⁻¹, and mostly by up to 0.4 for those from 90 to 150, and none under 90 was compared. For a line near 90 cm⁻¹ that pressure softens fast, they were −5.9 and −4.4.", "In our tests on 20 non-magnetic metals in r²SCAN, 1.5 times the k-points along each axis changed the highest line's Grüneisen parameter by 3% or less in 18, and by 10 and 14% in the other two.", "The k-points can move a metal's low modes far: in our tests a denser mesh raised one by half in one metal, and made a large imaginary one real in another.", "The remaining notes are on the crystal's structure and ground state.", "r²SCAN puts the magnetic metals Cr, Fe and Co too low in energy beside many of their compounds, so one that has been made can seem unstable, most of all where that element is among its competing phases.", "r²SCAN can give a metal moments that are too large, or that the real one lacks, and can choose the wrong order."], "caution": "Some of these results are doubtful; see the notes after them.", "structure": {"cell": {"a": 11.077}, "sites": [["Ti", "24e", 0.2938, 0, 0], ["Co", "32f", 0.1188, 0.1188, 0.1188], ["Co", "32f", 0.3292, 0.3292, 0.3292], ["Si", "4a", 0, 0, 0], ["Si", "24d", 0, 0.25, 0.25]], "relaxed_in": "r²SCAN", "starting_structure": "a calculated one from the Materials Project"}, "values": {"highest_mode_slope_cm-1_per_GPa": 4.1, "highest_mode_gruneisen_parameter": 1.6, "least_gruneisen_parameter_of_modes_from_50_cm-1": null, "modes": [{"frequency_cm-1": 142, "symmetry": "Eg", "allowed_in": "Raman", "gruneisen_parameter": 1.4, "slope_cm-1_per_GPa": 1.0, "kinetic_energy_and_motion": "Ti 91%"}, {"frequency_cm-1": 161, "symmetry": "T2u", "allowed_in": "neither Raman nor infrared", "gruneisen_parameter": 2.1, "slope_cm-1_per_GPa": 1.7, "kinetic_energy_and_motion": "Co 39%, Ti 38%, Si 23%"}, {"frequency_cm-1": 162, "symmetry": "T1u", "allowed_in": "infrared", "gruneisen_parameter": 2.1, "slope_cm-1_per_GPa": 1.7, "kinetic_energy_and_motion": "Co 50%, Ti 39%"}, {"frequency_cm-1": 164, "symmetry": "T1u", "allowed_in": "infrared", "gruneisen_parameter": 2.2, "slope_cm-1_per_GPa": 1.8, "kinetic_energy_and_motion": "Ti 56%, Co 41%"}, {"frequency_cm-1": 167, "symmetry": "T1g", "allowed_in": "neither Raman nor infrared", "gruneisen_parameter": 1.5, "slope_cm-1_per_GPa": 1.3, "kinetic_energy_and_motion": "Co 87%"}, {"frequency_cm-1": 170, "symmetry": "T2g", "allowed_in": "Raman", "gruneisen_parameter": 1.56, "slope_cm-1_per_GPa": 1.4, "kinetic_energy_and_motion": "Co 100%"}, {"frequency_cm-1": 179, "symmetry": "Eu", "allowed_in": "neither Raman nor infrared", "gruneisen_parameter": 1.25, "slope_cm-1_per_GPa": 1.1, "kinetic_energy_and_motion": "Co 99%"}, {"frequency_cm-1": 182, "symmetry": "A1g", "allowed_in": "Raman", "gruneisen_parameter": null, "slope_cm-1_per_GPa": null, "kinetic_energy_and_motion": "Ti 99%"}, {"frequency_cm-1": 194, "symmetry": "T2u", "allowed_in": "neither Raman nor infrared", "gruneisen_parameter": 1.2, "slope_cm-1_per_GPa": 1.2, "kinetic_energy_and_motion": "Co 51%, Si 29%, Ti 20%"}, {"frequency_cm-1": 207, "symmetry": "T1g", "allowed_in": "neither Raman nor infrared", "gruneisen_parameter": 1.6, "slope_cm-1_per_GPa": 1.7, "kinetic_energy_and_motion": "Ti 85%"}, {"frequency_cm-1": 207, "symmetry": "T1u", "allowed_in": "infrared", "gruneisen_parameter": 1.58, "slope_cm-1_per_GPa": 1.7, "kinetic_energy_and_motion": "Ti 59%, Co 31%"}, {"frequency_cm-1": 210, "symmetry": "T2g", "allowed_in": "Raman", "gruneisen_parameter": 1.91, "slope_cm-1_per_GPa": 2.0, "kinetic_energy_and_motion": "Co 86%"}, {"frequency_cm-1": 210, "symmetry": "Eu", "allowed_in": "neither Raman nor infrared", "gruneisen_parameter": 1.14, "slope_cm-1_per_GPa": 1.2, "kinetic_energy_and_motion": "Co 79%, Si 21%"}, {"frequency_cm-1": 220, "symmetry": "T1u", "allowed_in": "infrared", "gruneisen_parameter": 1.01, "slope_cm-1_per_GPa": 1.1, "kinetic_energy_and_motion": "Co 83%"}, {"frequency_cm-1": 226, "symmetry": "Eg", "allowed_in": "Raman", "gruneisen_parameter": 1.51, "slope_cm-1_per_GPa": 1.7, "kinetic_energy_and_motion": "Co 91%"}, {"frequency_cm-1": 226, "symmetry": "T2g", "allowed_in": "Raman", "gruneisen_parameter": 2.29, "slope_cm-1_per_GPa": 2.6, "kinetic_energy_and_motion": "Ti 79%, Co 21%"}, {"frequency_cm-1": 240, "symmetry": "T2u", "allowed_in": "neither Raman nor infrared", "gruneisen_parameter": 1.18, "slope_cm-1_per_GPa": 1.4, "kinetic_energy_and_motion": "Co 55%, Ti 35%"}, {"frequency_cm-1": 246, "symmetry": "T2g", "allowed_in": "Raman", "gruneisen_parameter": 1.71, "slope_cm-1_per_GPa": 2.1, "kinetic_energy_and_motion": "Co 94%"}, {"frequency_cm-1": 247, "symmetry": "T1u", "allowed_in": "infrared", "gruneisen_parameter": 1.37, "slope_cm-1_per_GPa": 1.7, "kinetic_energy_and_motion": "Co 55%, Si 40%"}, {"frequency_cm-1": 259, "symmetry": "A2u", "allowed_in": "neither Raman nor infrared", "gruneisen_parameter": 0.88, "slope_cm-1_per_GPa": 1.2, "kinetic_energy_and_motion": "Co 99%"}, {"frequency_cm-1": 264, "symmetry": "T1g", "allowed_in": "neither Raman nor infrared", "gruneisen_parameter": 1.72, "slope_cm-1_per_GPa": 2.3, "kinetic_energy_and_motion": "Co 98%"}, {"frequency_cm-1": 289, "symmetry": "A1g", "allowed_in": "Raman", "gruneisen_parameter": 1.35, "slope_cm-1_per_GPa": 2.0, "kinetic_energy_and_motion": "Co 99%"}, {"frequency_cm-1": 292, "symmetry": "A2u", "allowed_in": "neither Raman nor infrared", "gruneisen_parameter": 1.61, "slope_cm-1_per_GPa": 2.4, "kinetic_energy_and_motion": "Co 99%"}, {"frequency_cm-1": 317, "symmetry": "Eg", "allowed_in": "Raman", "gruneisen_parameter": 1.47, "slope_cm-1_per_GPa": 2.4, "kinetic_energy_and_motion": "Co 100%"}, {"frequency_cm-1": 317, "symmetry": "T2u", "allowed_in": "neither Raman nor infrared", "gruneisen_parameter": 1.73, "slope_cm-1_per_GPa": 2.8, "kinetic_energy_and_motion": "Si 71%, Co 25%; stretches Co–Si"}, {"frequency_cm-1": 321, "symmetry": "T1u", "allowed_in": "infrared", "gruneisen_parameter": 1.66, "slope_cm-1_per_GPa": 2.7, "kinetic_energy_and_motion": "Si 79%; stretches Co–Si"}, {"frequency_cm-1": 321, "symmetry": "A1g", "allowed_in": "Raman", "gruneisen_parameter": 1.57, "slope_cm-1_per_GPa": 2.6, "kinetic_energy_and_motion": "Co 100%"}, {"frequency_cm-1": 330, "symmetry": "T2g", "allowed_in": "Raman", "gruneisen_parameter": 1.37, "slope_cm-1_per_GPa": 2.3, "kinetic_energy_and_motion": "Co 100%"}, {"frequency_cm-1": 362, "symmetry": "T1u", "allowed_in": "infrared", "gruneisen_parameter": 1.58, "slope_cm-1_per_GPa": 2.9, "kinetic_energy_and_motion": "Si 83%; stretches Co–Si"}, {"frequency_cm-1": 387, "symmetry": "T2u", "allowed_in": "neither Raman nor infrared", "gruneisen_parameter": 1.71, "slope_cm-1_per_GPa": 3.4, "kinetic_energy_and_motion": "Si 66%, Co 30%; stretches Co–Si"}, {"frequency_cm-1": 418, "symmetry": "T1u", "allowed_in": "infrared", "gruneisen_parameter": 1.84, "slope_cm-1_per_GPa": 3.9, "kinetic_energy_and_motion": "Si 68%, Co 32%; stretches Co–Si"}, {"frequency_cm-1": 464, "symmetry": "A2u", "allowed_in": "neither Raman nor infrared", "gruneisen_parameter": 1.72, "slope_cm-1_per_GPa": 4.1, "kinetic_energy_and_motion": "Si 98%; stretches Co–Si"}, {"frequency_cm-1": 494, "symmetry": "T1u", "allowed_in": "infrared", "gruneisen_parameter": 1.66, "slope_cm-1_per_GPa": 4.2, "kinetic_energy_and_motion": "Si 78%, Co 22%; stretches Co–Si"}, {"frequency_cm-1": 505, "symmetry": "Eu", "allowed_in": "neither Raman nor infrared", "gruneisen_parameter": 1.6, "slope_cm-1_per_GPa": 4.1, "kinetic_energy_and_motion": "Si 78%, Co 22%; stretches Co–Si"}], "bulk_modulus_GPa": 196}, "ground_state": {"method": "r²SCAN", "program": "dft", "energy_above_hull_meV_per_atom": 69, "magnetic_order": "antiferromagnetic"}, "notes_on_the_results": {"notes": ["The line at 182 cm⁻¹ moves too unevenly on the two sides to have a single slope. Squeezing and stretching give Grüneisen parameters of 7.55 and 13.58. Any other figure for such a line is the mean of the two sides', and counts as no value.", "If it's really a metal, free electrons largely hide the infrared lines.", "A separate calculation of its harmonic spectrum, by frozen waves, found no imaginary mode at its own wavevectors."]}, "run_times": {"this_property": ["r²SCAN relaxation in a fixed cell, 3 runs (29 atoms, 7×7×7 k-mesh, spin-polarised): from 69 s (1 step) to 2.2 min (4 steps) on 16 vCPUs (AMD EPYC), summing to 5.5 min.", "r²SCAN finite-difference Γ-point phonons with their ground state, 3 runs (29 atoms, 7×7×7 k-mesh, spin-polarised): 63 min to 2.2 h each on 16 vCPUs, summing to 4.5 h.", "Together these used 73 vCPU-hours."]}}